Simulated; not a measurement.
{"formula": "Ti2MoIr", "space_group": "Fm-3m", "property": "relaxed structure and formation energy", "method": {"name": "r²SCAN", "program": "dft", "known_error": "On alloys and other crystals with few anions or none in our tests, it missed measured formation enthalpies by 0.05 eV per atom and volumes by 1.5% on average. Its competing phases and elements may have used any of our builds. Put on one zero, their energies agreed within 0.13 meV per atom in nine of ten, but about one magnetic run in fifty ended in another state."}, "notes": ["A learned potential took the relaxation's first steps, and DFT finished it. No distortion of lower symmetry was looked for, except any that an order of spins or orbitals brings, so the crystal may be unstable against one.", "The values with spin–orbit coupling rest on a further run, with no atom moved. All the others leave it out.", "The hull is built from a list of measured and predicted phases of these elements, in the same method. Most of those were relaxed by a learned potential and then loosely by DFT, which in a few left the potential's cell as it was.", "In our tests the cohesive energies of 22 transition metals missed by 0.4 eV per atom on average, and a compound carries its elements' errors in proportion.", "The states at the Fermi level are averaged over about 0.1 eV.", "The formation energy is relative to ω-Ti (lower in r²SCAN than its usual form), bcc Mo and fcc Ir.", "Our list of phases has no other structure of this formula, so none was compared.", "The relaxed crystal is itself among the listed phases, one from the Materials Project.", "This is the lowest state found from seven collinear starts."], "structure": {"cell": {"a": 6.22}, "sites": [["Ti", "8c", 0.25, 0.25, 0.25], ["Mo", "4a", 0, 0, 0], ["Ir", "4b", 0.5, 0.5, 0.5]], "relaxed_in": "r²SCAN", "before_relaxation": {"source": "a calculated one from the Materials Project", "space_group": "Fm-3m", "cell": {"a": 6.226}, "sites": [["Ti", "8c", 0.25, 0.25, 0.25], ["Mo", "4a", 0, 0, 0], ["Ir", "4b", 0.5, 0.5, 0.5]]}}, "values": {"formation_energy_eV_per_atom": -0.68, "energy_above_hull_meV_per_atom": 0, "cohesive_energy_eV_per_atom": 6.21, "band_gap_eV": 0.0, "states_at_fermi_level_per_eV_per_atom": 0.94, "unenhanced_sommerfeld_coefficient_mJ_per_K2_per_mol_of_atoms": 2.21, "density_g_per_cm3": 10.59, "volume_Å3_per_atom": 15.04, "magnetic_order": "none", "formation_energy_with_spin_orbit_eV_per_atom": -0.685, "band_gap_with_spin_orbit_eV": 0.0, "states_at_fermi_level_with_spin_orbit_per_eV_per_atom": 0.9, "dimensions_of_bonding": 3, "is_polar": false, "nearest_neighbours_Å": {"Ti–Ir": 2.69, "Ti–Mo": 2.69}, "neighbours": {"Ti": "4 Ir at 2.69 Å, 4 Mo at 2.69 Å and 6 Ti at 3.11 Å", "Mo": "8 Ti at 2.69 Å and 6 Ir at 3.11 Å", "Ir": "8 Ti at 2.69 Å and 6 Mo at 3.11 Å"}, "lowest_mixture_of_other_formulas": [{"formula": "Ti3MoIr2", "space_group": "Cmmm", "share_of_atoms": 0.545, "formation_energy_eV_per_atom": -0.811, "structure_is_from": "Alexandria"}, {"formula": "Ti3MoIr", "space_group": "Cmcm", "share_of_atoms": 0.341, "formation_energy_eV_per_atom": -0.563, "structure_is_from": "Alexandria"}, {"formula": "TiMo4", "space_group": "R-3m", "share_of_atoms": 0.114, "formation_energy_eV_per_atom": -0.137, "structure_is_from": "OQMD"}], "energy_above_that_mixture_meV_per_atom": -30}, "run_times": {"relaxation_and_ground_state": ["r²SCAN single point, 12 runs: from 3 s (4 atoms, 8×8×8 k-mesh, spin-polarised, light settings) to 17 s (8 atoms, 256 k-points, spin-polarised, light settings) on 4 vCPUs, summing to 76 s.", "r²SCAN relaxation, 3 runs (4 atoms): from 6 s (9×9×9 k-mesh, 5 steps) to 23 s (15×15×15 k-mesh, spin-polarised, 4 steps) on 4 vCPUs, summing to 46 s.", "r²SCAN relaxation, 3 runs (4 atoms, 15×15×15 k-mesh, 4 steps): from 9 s to 10 s (spin-polarised) on 16 vCPUs, summing to 28 s.", "r²SCAN single point with band energies (4 atoms, 9×9×9 k-mesh, bands at 132 k-points): 4 s on 4 vCPUs (Intel Xeon 6975P-C).", "r²SCAN single point with density of states (4 atoms, 13×13×13 k-mesh): 6 s on 4 vCPUs (Intel Xeon 6975P-C).", "r²SCAN+SOC single point with density of states (4 atoms, 13×13×13 k-mesh): 11 s on 4 vCPUs (Intel Xeon 6975P-C).", "Together these used 17 vCPU-minutes."]}}